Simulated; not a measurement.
{"formula": "Li2BeF4", "space_group": "R-3", "property": "orbital make-up of the electronic states", "method": {"name": "r²SCAN, with Löwdin's projections of the states", "program": "our DFT code", "known_error": "In our tests on 61 crystals, our DFT code and VASP agreed within 0.05 eV on a centre and 1 point on a share nine times in ten, but another choice of orbitals often changes a share by 10 to 60% of itself, and typically moves a centre by 0.1 eV, or by 0.3 for an early metal's d and 0.7 for a metal's p."}, "notes": ["Our DFT code projects the states on free atoms' orbitals, made orthogonal by Löwdin's method, and our own script averages over energy, so counts and shares are approximate.", "A shell's centre is the mean energy of the middle 80% of its filled states, over all its element's atoms, and its marks are the means around their 10% and 90% points. Its count includes its share of the bonds, so a formally empty shell has one too.", "What a shell has below the lowest energy that is counted, as in the 2s bands of N, O and F, is left out, so its count can be short.", "Energies are from the valence-band top, and states are counted down to −12 eV. A shell may have gaps between its marks, so its centre is a mean and needn't be a level. Weight in a distant band can pull a mark far out, and the centre too.", "The shares of the highest filled and the lowest empty state are means over any states that are degenerate with them. Those within 0.3 eV can differ, since a flatter band nearby can outweigh that state.", "The remaining notes are on the crystal's structure and ground state.", "The gap of a halide in r²SCAN is typically 25 to 35% too narrow, by our tests."], "caution": "Some of these results are doubtful; see the notes after them.", "values": {"filled_shells": {"F 2p": {"electrons_per_atom": 5.7, "centre_eV": -1.38, "lower_mark_eV": -2.9, "upper_mark_eV": -0.3}}, "shares_within_0.3_eV_of_the_valence_band_top_percent": {"F 2p": 99, "the rest": 1}, "shares_within_0.3_eV_of_the_conduction_band_bottom_percent": {"F 2p": 1, "the rest": 99}, "shares_of_the_highest_filled_state_percent": {"F 2p": 100}, "shares_of_the_lowest_empty_state_percent": {"the rest": 100}}, "structure": {"cell": {"a": 13.257, "c": 8.856}, "sites": [["Li", "18f", 0.0168, 0.2078, 0.0851], ["Li", "18f", 0.0209, 0.2148, 0.4183], ["Be", "18f", 0.0157, 0.2122, 0.7504], ["F", "18f", 0.0057, 0.3237, 0.7512], ["F", "18f", 0.0762, 0.2046, 0.8963], ["F", "18f", 0.0827, 0.21, 0.6067], ["F", "18f", 0.1055, 0.2158, 0.2521]], "relaxed_in": "r²SCAN", "starting_structure": "a measured one from the Crystallography Open Database"}, "ground_state": {"method": "r²SCAN", "program": "our DFT code", "energy_above_hull_meV_per_atom": 0, "magnetic_order": "none"}, "notes_on_the_results": {"notes": ["The rest of the states lies in shells that aren't named, such as most elements' outer s, or in no orbital, as between the atoms. At the conduction-band bottom it is so large that the named shells are a poor description. Most metals' empty p shells aren't projected on, so their neighbours' counts and shares take in part of that weight."]}, "run_times": {"this_property": ["Our DFT code, r²SCAN single point with density of states (42 atoms, 4×4×4 k-mesh, 8×8×8 k-mesh for the density of states): 38 s on 16 vCPUs (AMD EPYC)."]}}